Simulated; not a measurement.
{"formula": "SrPdO(AsO4)", "space_group": "C2/c", "property": "Bader charges", "method": {"name": "r²SCAN, with Bader's analysis of the density", "program": "our DFT code", "known_error": "In our tests on over 100 crystals, our DFT code's and VASP's mean charges of an element differed by 0.01 e in the median, and by about 0.3 e at most, in perchlorates, where our DFT code's match a calculation with all the electrons."}, "notes": ["Sites are numbered by element in the order of the structure's list, and are given only where an element's atoms differ by 0.05 e or more.", "A Bader charge is not an oxidation state: in a salt it's usually smaller, and in an alloy it also counts how the atoms share the space.", "Our own script averages the atoms' charges, and gives any maximum of the density on a bond between two like atoms of a non-metal or metalloid to those atoms.", "The remaining notes are on the crystal's structure and ground state.", "r²SCAN can choose the wrong magnetic order, or give one to a crystal that really has none."], "caution": "The crystal's structure or ground state is in some doubt; see the notes after the results.", "structure": {"cell": {"a": 7.273, "b": 9.362, "c": 6.825, "beta": 103.35}, "sites": [["Sr", "4e", 0, 0.3621, 0.25], ["Pd", "4a", 0, 0, 0], ["As", "4e", 0, 0.7132, 0.25], ["O", "4e", 0, 0.0867, 0.25], ["O", "8f", 0.1273, 0.3931, 0.9282], ["O", "8f", 0.1362, 0.1792, 0.636]], "relaxed_in": "r²SCAN", "starting_structure": "a calculated one from the Alexandria database"}, "values": {"mean_charges_e": {"Sr": 1.69, "Pd": 1.26, "As": 2.77, "O": -1.15}, "charges_of_unlike_sites_e": {"O1": -0.84, "O2": -1.27, "O3": -1.17}, "mean_basin_volumes_Å3": {"Sr": 16.9, "Pd": 14.8, "As": 7.9, "O": 14.7}}, "ground_state": {"method": "r²SCAN", "program": "our DFT code", "energy_above_hull_meV_per_atom": 71, "magnetic_order": "antiferromagnetic"}, "notes_on_the_results": {"notes": ["The remaining notes are on the crystal's structure and ground state.", "In r²SCAN, a gap as narrow as this crystal's is often half the real one, or less."]}, "run_times": {"this_property": ["Our DFT code, r²SCAN single point with Bader charges (16 atoms, 432 k-points, spin-polarised): 2.5 min on 16 vCPUs (AMD EPYC)."]}}